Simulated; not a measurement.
{"series": "The ions of LaCl2X, in the gas", "what_changes": "the ligand X", "about": "These values are gathered from the members' own records, and the series may have further members that aren't given here. A pair of members is compared in the methods that have both. The methods disagree on it if two put it in opposite orders, each by more than any stated margin, and it's otherwise too close to tell if one is within that margin. Signs are counted likewise. A percentage is null where the mean size is within the margin. Agreement between methods doesn't show that they're right.", "quantities": [{"quantity": "the vertical ionisation energy, in eV", "methods_and_checks": ["Single points in PySCF, in a triple-zeta basis with diffuse functions (quadruple zeta for CCSD(T)), on ωB97X-D3(BJ) structures, with a shared spin–orbit shift and, unless the value is vertical, zero-point energy. A member may never have been made. The check that follows covers only the members that are marked as within it. On 24 measured vertical ionisation energies of transition metals' compounds (d⁰ and d¹⁰ halides and oxides, metallocenes and two carbonyls), ωB97M-V is off by a mean of 0.22 eV (2.3%), which passes the limit of 5% that was set beforehand, as do its trends."], "members": [{"member": "LaHCl2 (X = H)", "ωB97M-V": 9.61, "PBE0-D3(BJ)": 9.34, "r²SCAN-D4": 9.17, "B2GP-PLYP-D3(BJ)": 9.38, "CCSD(T)": 9.48}, {"member": "LaMeCl2 (X = Me)", "ωB97M-V": 9.0, "PBE0-D3(BJ)": 8.85, "r²SCAN-D4": 8.67, "B2GP-PLYP-D3(BJ)": 8.89, "CCSD(T)": 8.97}, {"member": "LaEtCl2 (X = Et)", "note": "LaEtCl2 has 1 further La–C contact at a bonding distance (2.87 Å) and 1 further La–H contact at a bonding distance (2.43 Å).", "ωB97M-V": 8.63, "PBE0-D3(BJ)": 8.49, "r²SCAN-D4": 8.35, "B2GP-PLYP-D3(BJ)": 8.55, "CCSD(T)": 8.63}, {"member": "La(tBu)Cl2 (X = tBu, tert-butyl)", "note": "La(tBu)Cl2 has 2 further La–C contacts at a bonding distance (2.92, 2.93 Å) and 2 further La–H contacts at a bonding distance (2.64 Å).", "ωB97M-V": 7.77, "PBE0-D3(BJ)": 7.65, "r²SCAN-D4": 7.52, "B2GP-PLYP-D3(BJ)": 7.74, "CCSD(T)": 7.83}, {"member": "La(vinyl)Cl2 (X = vinyl, vinyl)", "note": "La(vinyl)Cl2 has 1 further La–C contact at a bonding distance (2.80 Å) and 1 further La–H contact at a bonding distance (2.48 Å).", "ωB97M-V": 9.55, "PBE0-D3(BJ)": 9.32, "r²SCAN-D4": 9.1, "B2GP-PLYP-D3(BJ)": 9.48, "CCSD(T)": 9.5}, {"member": "LaPhCl2 (X = Ph)", "note": "LaPhCl2 has 1 further La–C contact at a bonding distance (2.85 Å) and 1 further La–H contact at a bonding distance (2.55 Å).", "ωB97M-V": 8.95, "PBE0-D3(BJ)": 8.74, "r²SCAN-D4": 8.55, "B2GP-PLYP-D3(BJ)": 8.91, "CCSD(T)": 8.93}, {"member": "La(SiH3)Cl2 (X = SiH3, silyl)", "ωB97M-V": 8.53, "PBE0-D3(BJ)": 8.37, "r²SCAN-D4": 8.24, "B2GP-PLYP-D3(BJ)": 8.39, "CCSD(T)": 8.48}, {"member": "La(SiMe3)Cl2 (X = SiMe3, trimethylsilyl)", "note": "La(SiMe3)Cl2 has 1 further La–C contact at a bonding distance (2.73 Å) and 2 further La–H contacts at a bonding distance (2.71 Å).", "ωB97M-V": 7.71, "PBE0-D3(BJ)": 7.52, "r²SCAN-D4": 7.4, "B2GP-PLYP-D3(BJ)": 7.6, "CCSD(T)": 7.72}, {"member": "LaFCl2 (X = F)", "note": "It's within the check.", "ωB97M-V": 11.24, "PBE0-D3(BJ)": 10.76, "r²SCAN-D4": 10.52, "B2GP-PLYP-D3(BJ)": 11.03, "CCSD(T)": 11.25}, {"member": "LaCl3 (X = Cl)", "note": "It's within the check.", "ωB97M-V": 11.3, "PBE0-D3(BJ)": 10.7, "r²SCAN-D4": 10.38, "B2GP-PLYP-D3(BJ)": 11.04, "CCSD(T)": 11.32}, {"member": "LaCl2Br (X = Br)", "note": "It's within the check.", "ωB97M-V": 10.58, "PBE0-D3(BJ)": 10.31, "r²SCAN-D4": 10.05, "B2GP-PLYP-D3(BJ)": 10.58, "CCSD(T)": 10.64}, {"member": "LaCl2I (X = I)", "note": "It's within the check.", "ωB97M-V": 9.65, "PBE0-D3(BJ)": 9.6, "r²SCAN-D4": 9.46, "B2GP-PLYP-D3(BJ)": 9.65, "CCSD(T)": 9.69}, {"member": "LaCl2(NCO) (X = NCO, isocyanato)", "ωB97M-V": 10.62, "PBE0-D3(BJ)": 10.27, "r²SCAN-D4": 9.93, "B2GP-PLYP-D3(BJ)": 10.73, "CCSD(T)": 10.66}, {"member": "LaCl2(NHMe) (X = NHMe, methylamido)", "ωB97M-V": 8.9, "PBE0-D3(BJ)": 8.77, "r²SCAN-D4": 8.65, "B2GP-PLYP-D3(BJ)": 8.91, "CCSD(T)": 9.01}, {"member": "LaCl2(NHtBu) (X = NHtBu, tert-butylamido)", "note": "LaCl2(NHtBu) has 1 further La–C contact at a bonding distance (3.23 Å).", "ωB97M-V": 8.57, "PBE0-D3(BJ)": 8.41, "r²SCAN-D4": 8.33, "B2GP-PLYP-D3(BJ)": 8.59, "CCSD(T)": 8.69}, {"member": "LaCl2(NMe2) (X = NMe2, dimethylamido)", "ωB97M-V": 8.39, "PBE0-D3(BJ)": 8.27, "r²SCAN-D4": 8.18, "B2GP-PLYP-D3(BJ)": 8.43, "CCSD(T)": 8.53}, {"member": "LaCl2(NEtMe) (X = NEtMe, ethylmethylamido)", "ωB97M-V": 8.27, "PBE0-D3(BJ)": 8.14, "r²SCAN-D4": 8.07, "B2GP-PLYP-D3(BJ)": 8.32, "CCSD(T)": 8.42}, {"member": "LaCl2(NEt2) (X = NEt2, diethylamido)", "ωB97M-V": 8.2, "PBE0-D3(BJ)": 8.06, "r²SCAN-D4": 7.98, "B2GP-PLYP-D3(BJ)": 8.24, "CCSD(T)": 8.35}, {"member": "LaCl2(NiPr2) (X = NiPr2, diisopropylamido)", "note": "LaCl2(NiPr2) has 2 further La–C contacts at a bonding distance (3.07 Å).", "ωB97M-V": 7.88, "PBE0-D3(BJ)": 7.7, "r²SCAN-D4": 7.62, "B2GP-PLYP-D3(BJ)": 7.9}, {"member": "LaCl2(OMe) (X = OMe, methoxo)", "ωB97M-V": 10.24, "PBE0-D3(BJ)": 9.8, "r²SCAN-D4": 9.46, "B2GP-PLYP-D3(BJ)": 10.33, "CCSD(T)": 10.39}, {"member": "LaCl2(OEt) (X = OEt, ethoxo)", "ωB97M-V": 10.07, "PBE0-D3(BJ)": 9.67, "r²SCAN-D4": 9.34, "B2GP-PLYP-D3(BJ)": 10.19, "CCSD(T)": 10.25}, {"member": "LaCl2(OiPr) (X = OiPr, isopropoxo)", "ωB97M-V": 9.96, "PBE0-D3(BJ)": 9.57, "r²SCAN-D4": 9.26, "B2GP-PLYP-D3(BJ)": 10.07, "CCSD(T)": 10.12}, {"member": "LaCl2(OtBu) (X = OtBu, tert-butoxo)", "ωB97M-V": 9.87, "PBE0-D3(BJ)": 9.49, "r²SCAN-D4": 9.19, "B2GP-PLYP-D3(BJ)": 9.98, "CCSD(T)": 10.03}, {"member": "LaCl2(OSiMe3) (X = OSiMe3, trimethylsiloxo)", "ωB97M-V": 10.06, "PBE0-D3(BJ)": 9.58, "r²SCAN-D4": 9.2, "B2GP-PLYP-D3(BJ)": 10.09, "CCSD(T)": 10.22}, {"member": "LaCl2(SH) (X = SH, sulfanyl)", "ωB97M-V": 9.81, "PBE0-D3(BJ)": 9.71, "r²SCAN-D4": 9.55, "B2GP-PLYP-D3(BJ)": 9.75, "CCSD(T)": 9.84}, {"member": "LaCl2(SMe) (X = SMe, methanethiolato)", "note": "LaCl2(SMe) has 1 further La–H contact at a bonding distance (2.73 Å).", "ωB97M-V": 9.2, "PBE0-D3(BJ)": 9.11, "r²SCAN-D4": 9.0, "B2GP-PLYP-D3(BJ)": 9.17, "CCSD(T)": 9.27}], "agreement": {"margin": 0.05, "all methods": {"on_each_member's_sign": {"agree": 26, "disagree": 0}, "on_each_pair's_order": {"agree": 299, "disagree": 14, "too_close_to_tell": 12}}, "PBE0-D3(BJ) against ωB97M-V": {"on_each_member's_sign": {"agree": 26, "disagree": 0}, "on_each_pair's_order": {"agree": 308, "disagree": 5, "too_close_to_tell": 12}, "mean_difference": -0.245, "mean_absolute_difference_as_percent_of_the_mean_size": 2.6, "mean_absolute_difference_in_changes_between_members_as_percent_of_their_mean_size": 13.7}, "r²SCAN-D4 against ωB97M-V": {"on_each_member's_sign": {"agree": 26, "disagree": 0}, "on_each_pair's_order": {"agree": 302, "disagree": 11, "too_close_to_tell": 12}, "mean_difference": -0.438, "mean_absolute_difference_as_percent_of_the_mean_size": 4.7, "mean_absolute_difference_in_changes_between_members_as_percent_of_their_mean_size": 22.1}, "B2GP-PLYP-D3(BJ) against ωB97M-V": {"on_each_member's_sign": {"agree": 26, "disagree": 0}, "on_each_pair's_order": {"agree": 313, "disagree": 1, "too_close_to_tell": 11}, "mean_difference": -0.0238, "mean_absolute_difference_as_percent_of_the_mean_size": 0.9, "mean_absolute_difference_in_changes_between_members_as_percent_of_their_mean_size": 10.0}, "CCSD(T) against ωB97M-V": {"on_each_member's_sign": {"agree": 25, "disagree": 0}, "on_each_pair's_order": {"agree": 290, "disagree": 1, "too_close_to_tell": 9}, "mean_difference": 0.0616, "mean_absolute_difference_as_percent_of_the_mean_size": 0.9, "mean_absolute_difference_in_changes_between_members_as_percent_of_their_mean_size": 8.2}}}, {"quantity": "the adiabatic ionisation energy, in eV", "methods_and_checks": ["Single points in PySCF, in a triple-zeta basis with diffuse functions (quadruple zeta for CCSD(T)), on ωB97X-D3(BJ) structures, with a shared spin–orbit shift and, unless the value is vertical, zero-point energy. A member may never have been made. Each ion has the lowest form that any start reached. Other isomers weren't searched for, and may lie lower. The check that follows covers only the members that are marked as within it. On 23 measured adiabatic ionisation energies of transition metals' compounds (small oxides, carbonyls, Cp compounds and three monofluorides), ωB97M-V is off by a mean of 0.22 eV (2.9%), which passes the limit of 5% that was set beforehand, as do its trends."], "members": [{"member": "LaHCl2 (X = H)", "ωB97M-V": 8.8, "PBE0-D3(BJ)": 8.59, "r²SCAN-D4": 8.59, "B2GP-PLYP-D3(BJ)": 8.56, "CCSD(T)": 8.74}, {"member": "LaMeCl2 (X = Me)", "ωB97M-V": 8.15, "PBE0-D3(BJ)": 8.04, "r²SCAN-D4": 7.93, "B2GP-PLYP-D3(BJ)": 8.01, "CCSD(T)": 8.12}, {"member": "LaEtCl2 (X = Et)", "note": "LaEtCl2 has 1 further La–C contact at a bonding distance (2.87 Å) and 1 further La–H contact at a bonding distance (2.43 Å).", "ωB97M-V": 7.61, "PBE0-D3(BJ)": 7.52, "r²SCAN-D4": 7.38, "B2GP-PLYP-D3(BJ)": 7.56, "CCSD(T)": 7.64}, {"member": "La(tBu)Cl2 (X = tBu, tert-butyl)", "note": "La(tBu)Cl2 has 2 further La–C contacts at a bonding distance (2.92, 2.93 Å) and 2 further La–H contacts at a bonding distance (2.64 Å).", "ωB97M-V": 6.94, "PBE0-D3(BJ)": 6.82, "r²SCAN-D4": 6.7, "B2GP-PLYP-D3(BJ)": 6.94, "CCSD(T)": 7.05}, {"member": "La(vinyl)Cl2 (X = vinyl, vinyl)", "note": "La(vinyl)Cl2 has 1 further La–C contact at a bonding distance (2.80 Å) and 1 further La–H contact at a bonding distance (2.48 Å). La(vinyl)Cl2⁺ has 1 stretched or broken La–H bond (3.37 Å). So this value isn't comparable with an intact ion's.", "ωB97M-V": 8.3, "PBE0-D3(BJ)": 8.16, "r²SCAN-D4": 8.04, "B2GP-PLYP-D3(BJ)": 8.25, "CCSD(T)": 8.32}, {"member": "LaPhCl2 (X = Ph)", "note": "LaPhCl2 has 1 further La–C contact at a bonding distance (2.85 Å) and 1 further La–H contact at a bonding distance (2.55 Å). LaPhCl2⁺ has 1 stretched or broken La–H bond (3.64 Å) and 3 new La–C contacts at a bonding distance (2.95, 2.97, 2.98 Å). So this value isn't comparable with an intact ion's.", "ωB97M-V": 7.48, "PBE0-D3(BJ)": 7.45, "r²SCAN-D4": 7.33, "B2GP-PLYP-D3(BJ)": 7.45, "CCSD(T)": 7.53}, {"member": "La(SiH3)Cl2 (X = SiH3, silyl)", "ωB97M-V": 7.71, "PBE0-D3(BJ)": 7.53, "r²SCAN-D4": 7.44, "B2GP-PLYP-D3(BJ)": 7.52, "CCSD(T)": 7.64}, {"member": "La(SiMe3)Cl2 (X = SiMe3, trimethylsilyl)", "note": "La(SiMe3)Cl2 has 1 further La–C contact at a bonding distance (2.73 Å) and 2 further La–H contacts at a bonding distance (2.71 Å).", "ωB97M-V": 6.94, "PBE0-D3(BJ)": 6.73, "r²SCAN-D4": 6.63, "B2GP-PLYP-D3(BJ)": 6.84, "CCSD(T)": 6.96}, {"member": "LaFCl2 (X = F)", "ωB97M-V": 9.98, "PBE0-D3(BJ)": 9.82, "r²SCAN-D4": 9.74, "B2GP-PLYP-D3(BJ)": 9.99, "CCSD(T)": 10.06}, {"member": "LaCl3 (X = Cl)", "ωB97M-V": 10.12, "PBE0-D3(BJ)": 9.94, "r²SCAN-D4": 9.87, "B2GP-PLYP-D3(BJ)": 10.11, "CCSD(T)": 10.2}, {"member": "LaCl2Br (X = Br)", "ωB97M-V": 9.74, "PBE0-D3(BJ)": 9.6, "r²SCAN-D4": 9.55, "B2GP-PLYP-D3(BJ)": 9.75, "CCSD(T)": 9.83}, {"member": "LaCl2I (X = I)", "ωB97M-V": 9.07, "PBE0-D3(BJ)": 8.99, "r²SCAN-D4": 8.94, "B2GP-PLYP-D3(BJ)": 9.08, "CCSD(T)": 9.15}, {"member": "LaCl2(NCO) (X = NCO, isocyanato)", "ωB97M-V": 9.9, "PBE0-D3(BJ)": 9.73, "r²SCAN-D4": 9.57, "B2GP-PLYP-D3(BJ)": 9.97, "CCSD(T)": 9.98}, {"member": "LaCl2(NHMe) (X = NHMe, methylamido)", "ωB97M-V": 8.0, "PBE0-D3(BJ)": 7.89, "r²SCAN-D4": 7.79, "B2GP-PLYP-D3(BJ)": 8.0, "CCSD(T)": 8.08}, {"member": "LaCl2(NHtBu) (X = NHtBu, tert-butylamido)", "note": "LaCl2(NHtBu) has 1 further La–C contact at a bonding distance (3.23 Å).", "ωB97M-V": 7.79, "PBE0-D3(BJ)": 7.66, "r²SCAN-D4": 7.6, "B2GP-PLYP-D3(BJ)": 7.8, "CCSD(T)": 7.89}, {"member": "LaCl2(NMe2) (X = NMe2, dimethylamido)", "ωB97M-V": 7.6, "PBE0-D3(BJ)": 7.5, "r²SCAN-D4": 7.4, "B2GP-PLYP-D3(BJ)": 7.63, "CCSD(T)": 7.71}, {"member": "LaCl2(NEtMe) (X = NEtMe, ethylmethylamido)", "ωB97M-V": 7.51, "PBE0-D3(BJ)": 7.41, "r²SCAN-D4": 7.32, "B2GP-PLYP-D3(BJ)": 7.53, "CCSD(T)": 7.64}, {"member": "LaCl2(NEt2) (X = NEt2, diethylamido)", "ωB97M-V": 7.37, "PBE0-D3(BJ)": 7.27, "r²SCAN-D4": 7.2, "B2GP-PLYP-D3(BJ)": 7.4, "CCSD(T)": 7.53}, {"member": "LaCl2(NiPr2) (X = NiPr2, diisopropylamido)", "note": "LaCl2(NiPr2) has 2 further La–C contacts at a bonding distance (3.07 Å).", "ωB97M-V": 7.28, "PBE0-D3(BJ)": 7.13, "r²SCAN-D4": 7.06, "B2GP-PLYP-D3(BJ)": 7.31}, {"member": "LaCl2(OMe) (X = OMe, methoxo)", "ωB97M-V": 9.39, "PBE0-D3(BJ)": 9.24, "r²SCAN-D4": 9.14, "B2GP-PLYP-D3(BJ)": 9.47, "CCSD(T)": 9.55}, {"member": "LaCl2(OEt) (X = OEt, ethoxo)", "ωB97M-V": 9.19, "PBE0-D3(BJ)": 9.03, "r²SCAN-D4": 8.92, "B2GP-PLYP-D3(BJ)": 9.31, "CCSD(T)": 9.4}, {"member": "LaCl2(OiPr) (X = OiPr, isopropoxo)", "ωB97M-V": 9.1, "PBE0-D3(BJ)": 8.94, "r²SCAN-D4": 8.82, "B2GP-PLYP-D3(BJ)": 9.19, "CCSD(T)": 9.28}, {"member": "LaCl2(OtBu) (X = OtBu, tert-butoxo)", "ωB97M-V": 9.03, "PBE0-D3(BJ)": 8.86, "r²SCAN-D4": 8.74, "B2GP-PLYP-D3(BJ)": 9.11, "CCSD(T)": 9.21}, {"member": "LaCl2(OSiMe3) (X = OSiMe3, trimethylsiloxo)", "ωB97M-V": 8.97, "PBE0-D3(BJ)": 8.81, "r²SCAN-D4": 8.67, "B2GP-PLYP-D3(BJ)": 8.91, "CCSD(T)": 9.06}, {"member": "LaCl2(SH) (X = SH, sulfanyl)", "ωB97M-V": 8.95, "PBE0-D3(BJ)": 8.81, "r²SCAN-D4": 8.74, "B2GP-PLYP-D3(BJ)": 8.91, "CCSD(T)": 8.99}, {"member": "LaCl2(SMe) (X = SMe, methanethiolato)", "note": "LaCl2(SMe) has 1 further La–H contact at a bonding distance (2.73 Å). LaCl2(SMe)⁺ has 1 stretched or broken La–H bond (3.61 Å). So this value isn't comparable with an intact ion's.", "ωB97M-V": 8.31, "PBE0-D3(BJ)": 8.22, "r²SCAN-D4": 8.17, "B2GP-PLYP-D3(BJ)": 8.28, "CCSD(T)": 8.35}], "agreement": {"margin": 0.05, "all methods": {"on_each_member's_sign": {"agree": 26, "disagree": 0}, "on_each_pair's_order": {"agree": 305, "disagree": 4, "too_close_to_tell": 16}}, "PBE0-D3(BJ) against ωB97M-V": {"on_each_member's_sign": {"agree": 26, "disagree": 0}, "on_each_pair's_order": {"agree": 312, "disagree": 0, "too_close_to_tell": 13}, "mean_difference": -0.136, "mean_absolute_difference_as_percent_of_the_mean_size": 1.6, "mean_absolute_difference_in_changes_between_members_as_percent_of_their_mean_size": 4.2}, "r²SCAN-D4 against ωB97M-V": {"on_each_member's_sign": {"agree": 26, "disagree": 0}, "on_each_pair's_order": {"agree": 313, "disagree": 0, "too_close_to_tell": 12}, "mean_difference": -0.229, "mean_absolute_difference_as_percent_of_the_mean_size": 2.7, "mean_absolute_difference_in_changes_between_members_as_percent_of_their_mean_size": 5.3}, "B2GP-PLYP-D3(BJ) against ωB97M-V": {"on_each_member's_sign": {"agree": 26, "disagree": 0}, "on_each_pair's_order": {"agree": 311, "disagree": 1, "too_close_to_tell": 13}, "mean_difference": -0.0135, "mean_absolute_difference_as_percent_of_the_mean_size": 0.7, "mean_absolute_difference_in_changes_between_members_as_percent_of_their_mean_size": 8.0}, "CCSD(T) against ωB97M-V": {"on_each_member's_sign": {"agree": 25, "disagree": 0}, "on_each_pair's_order": {"agree": 287, "disagree": 1, "too_close_to_tell": 12}, "mean_difference": 0.0784, "mean_absolute_difference_as_percent_of_the_mean_size": 1.1, "mean_absolute_difference_in_changes_between_members_as_percent_of_their_mean_size": 7.2}}}, {"quantity": "the adiabatic electron affinity, in eV", "methods_and_checks": ["Single points in PySCF, in a triple-zeta basis with diffuse functions (quadruple zeta for CCSD(T)), on ωB97X-D3(BJ) structures, with a shared spin–orbit shift and, unless the value is vertical, zero-point energy. A member may never have been made. Each ion has the lowest form that any start reached. Other isomers weren't searched for, and may lie lower. The check that follows covers only the members that are marked as within it. On 36 measured adiabatic electron affinities of transition metals' compounds (mostly oxides and carbonyls, with only two halides), ωB97M-V is off by a mean of 0.20 eV (9.8%), which passes the limit of 12% that was set beforehand, as do its trends."], "members": [{"member": "LaHCl2 (X = H)", "ωB97M-V": 1.15, "PBE0-D3(BJ)": 1.26, "r²SCAN-D4": 1.29, "B2GP-PLYP-D3(BJ)": 1.25, "CCSD(T)": 1.29}, {"member": "LaMeCl2 (X = Me)", "ωB97M-V": 1.07, "PBE0-D3(BJ)": 1.18, "r²SCAN-D4": 1.2, "B2GP-PLYP-D3(BJ)": 1.19, "CCSD(T)": 1.23}, {"member": "LaEtCl2 (X = Et)", "note": "LaEtCl2 has 1 further La–C contact at a bonding distance (2.87 Å) and 1 further La–H contact at a bonding distance (2.43 Å).", "ωB97M-V": 0.88, "PBE0-D3(BJ)": 0.98, "r²SCAN-D4": 1.02, "B2GP-PLYP-D3(BJ)": 1.0, "CCSD(T)": 1.05}, {"member": "La(tBu)Cl2 (X = tBu, tert-butyl)", "note": "La(tBu)Cl2 has 2 further La–C contacts at a bonding distance (2.92, 2.93 Å) and 2 further La–H contacts at a bonding distance (2.64 Å).", "ωB97M-V": 0.94, "PBE0-D3(BJ)": 1.06, "r²SCAN-D4": 1.1, "B2GP-PLYP-D3(BJ)": 1.04, "CCSD(T)": 1.11}, {"member": "La(vinyl)Cl2 (X = vinyl, vinyl)", "note": "La(vinyl)Cl2 has 1 further La–C contact at a bonding distance (2.80 Å) and 1 further La–H contact at a bonding distance (2.48 Å).", "ωB97M-V": 0.97, "PBE0-D3(BJ)": 1.09, "r²SCAN-D4": 1.13, "B2GP-PLYP-D3(BJ)": 1.08, "CCSD(T)": 1.13}, {"member": "LaPhCl2 (X = Ph)", "note": "LaPhCl2 has 1 further La–C contact at a bonding distance (2.85 Å) and 1 further La–H contact at a bonding distance (2.55 Å). LaPhCl2⁻ has 1 stretched or broken La–H bond (3.43 Å). So this value isn't comparable with an intact ion's.", "ωB97M-V": 1.07, "PBE0-D3(BJ)": 1.19, "r²SCAN-D4": 1.19, "B2GP-PLYP-D3(BJ)": 1.17, "CCSD(T)": 1.23}, {"member": "La(SiH3)Cl2 (X = SiH3, silyl)", "ωB97M-V": 1.51, "PBE0-D3(BJ)": 1.58, "r²SCAN-D4": 1.62, "B2GP-PLYP-D3(BJ)": 1.57, "CCSD(T)": 1.63}, {"member": "La(SiMe3)Cl2 (X = SiMe3, trimethylsilyl)", "note": "La(SiMe3)Cl2 has 1 further La–C contact at a bonding distance (2.73 Å) and 2 further La–H contacts at a bonding distance (2.71 Å). La(SiMe3)Cl2⁻ has 1 stretched or broken La–C bond (4.28 Å) and 2 stretched or broken La–H bonds (4.39 Å). So this value isn't comparable with an intact ion's.", "ωB97M-V": 1.14, "PBE0-D3(BJ)": 1.25, "r²SCAN-D4": 1.27, "B2GP-PLYP-D3(BJ)": 1.2, "CCSD(T)": 1.31}, {"member": "LaFCl2 (X = F)", "ωB97M-V": 1.1, "PBE0-D3(BJ)": 1.22, "r²SCAN-D4": 1.23, "B2GP-PLYP-D3(BJ)": 1.23, "CCSD(T)": 1.25}, {"member": "LaCl3 (X = Cl)", "ωB97M-V": 1.35, "PBE0-D3(BJ)": 1.46, "r²SCAN-D4": 1.49, "B2GP-PLYP-D3(BJ)": 1.47, "CCSD(T)": 1.49}, {"member": "LaCl2Br (X = Br)", "ωB97M-V": 1.41, "PBE0-D3(BJ)": 1.5, "r²SCAN-D4": 1.54, "B2GP-PLYP-D3(BJ)": 1.51, "CCSD(T)": 1.55}, {"member": "LaCl2I (X = I)", "ωB97M-V": 1.57, "PBE0-D3(BJ)": 1.64, "r²SCAN-D4": 1.69, "B2GP-PLYP-D3(BJ)": 1.64, "CCSD(T)": 1.69}, {"member": "LaCl2(NCO) (X = NCO, isocyanato)", "ωB97M-V": 1.41, "PBE0-D3(BJ)": 1.51, "r²SCAN-D4": 1.53, "B2GP-PLYP-D3(BJ)": 1.52, "CCSD(T)": 1.56}, {"member": "LaCl2(NHMe) (X = NHMe, methylamido)", "ωB97M-V": 0.81, "PBE0-D3(BJ)": 0.94, "r²SCAN-D4": 0.96, "B2GP-PLYP-D3(BJ)": 0.93, "CCSD(T)": 0.98}, {"member": "LaCl2(NHtBu) (X = NHtBu, tert-butylamido)", "note": "LaCl2(NHtBu) has 1 further La–C contact at a bonding distance (3.23 Å).", "ωB97M-V": 0.87, "PBE0-D3(BJ)": 0.99, "r²SCAN-D4": 1.03, "B2GP-PLYP-D3(BJ)": 0.98, "CCSD(T)": 1.04}, {"member": "LaCl2(NMe2) (X = NMe2, dimethylamido)", "ωB97M-V": 0.87, "PBE0-D3(BJ)": 0.98, "r²SCAN-D4": 1.01, "B2GP-PLYP-D3(BJ)": 0.97, "CCSD(T)": 1.02}, {"member": "LaCl2(NEtMe) (X = NEtMe, ethylmethylamido)", "ωB97M-V": 0.84, "PBE0-D3(BJ)": 0.96, "r²SCAN-D4": 1.0, "B2GP-PLYP-D3(BJ)": 0.95, "CCSD(T)": 1.0}, {"member": "LaCl2(NEt2) (X = NEt2, diethylamido)", "ωB97M-V": 0.86, "PBE0-D3(BJ)": 0.97, "r²SCAN-D4": 1.01, "B2GP-PLYP-D3(BJ)": 0.96, "CCSD(T)": 1.02}, {"member": "LaCl2(NiPr2) (X = NiPr2, diisopropylamido)", "note": "LaCl2(NiPr2) has 2 further La–C contacts at a bonding distance (3.07 Å).", "ωB97M-V": 0.79, "PBE0-D3(BJ)": 0.91, "r²SCAN-D4": 0.98, "B2GP-PLYP-D3(BJ)": 0.88}, {"member": "LaCl2(OMe) (X = OMe, methoxo)", "ωB97M-V": 0.92, "PBE0-D3(BJ)": 1.05, "r²SCAN-D4": 1.06, "B2GP-PLYP-D3(BJ)": 1.03, "CCSD(T)": 1.07}, {"member": "LaCl2(OEt) (X = OEt, ethoxo)", "ωB97M-V": 0.92, "PBE0-D3(BJ)": 1.04, "r²SCAN-D4": 1.06, "B2GP-PLYP-D3(BJ)": 1.03, "CCSD(T)": 1.07}, {"member": "LaCl2(OiPr) (X = OiPr, isopropoxo)", "ωB97M-V": 0.92, "PBE0-D3(BJ)": 1.04, "r²SCAN-D4": 1.06, "B2GP-PLYP-D3(BJ)": 1.03, "CCSD(T)": 1.07}, {"member": "LaCl2(OtBu) (X = OtBu, tert-butoxo)", "ωB97M-V": 0.94, "PBE0-D3(BJ)": 1.05, "r²SCAN-D4": 1.08, "B2GP-PLYP-D3(BJ)": 1.04, "CCSD(T)": 1.09}, {"member": "LaCl2(OSiMe3) (X = OSiMe3, trimethylsiloxo)", "ωB97M-V": 1.06, "PBE0-D3(BJ)": 1.16, "r²SCAN-D4": 1.2, "B2GP-PLYP-D3(BJ)": 1.18, "CCSD(T)": 1.22}, {"member": "LaCl2(SH) (X = SH, sulfanyl)", "ωB97M-V": 1.3, "PBE0-D3(BJ)": 1.39, "r²SCAN-D4": 1.43, "B2GP-PLYP-D3(BJ)": 1.4, "CCSD(T)": 1.45}, {"member": "LaCl2(SMe) (X = SMe, methanethiolato)", "note": "LaCl2(SMe) has 1 further La–H contact at a bonding distance (2.73 Å).", "ωB97M-V": 1.2, "PBE0-D3(BJ)": 1.29, "r²SCAN-D4": 1.33, "B2GP-PLYP-D3(BJ)": 1.31, "CCSD(T)": 1.37}], "agreement": {"margin": 0.05, "all methods": {"on_each_member's_sign": {"agree": 26, "disagree": 0}, "on_each_pair's_order": {"agree": 255, "disagree": 0, "too_close_to_tell": 70}}, "PBE0-D3(BJ) against ωB97M-V": {"on_each_member's_sign": {"agree": 26, "disagree": 0}, "on_each_pair's_order": {"agree": 269, "disagree": 0, "too_close_to_tell": 56}, "mean_difference": 0.108, "mean_absolute_difference_as_percent_of_the_mean_size": 10.1, "mean_absolute_difference_in_changes_between_members_as_percent_of_their_mean_size": 6.7}, "r²SCAN-D4 against ωB97M-V": {"on_each_member's_sign": {"agree": 26, "disagree": 0}, "on_each_pair's_order": {"agree": 264, "disagree": 0, "too_close_to_tell": 61}, "mean_difference": 0.14, "mean_absolute_difference_as_percent_of_the_mean_size": 13.1, "mean_absolute_difference_in_changes_between_members_as_percent_of_their_mean_size": 7.0}, "B2GP-PLYP-D3(BJ) against ωB97M-V": {"on_each_member's_sign": {"agree": 26, "disagree": 0}, "on_each_pair's_order": {"agree": 265, "disagree": 0, "too_close_to_tell": 60}, "mean_difference": 0.103, "mean_absolute_difference_as_percent_of_the_mean_size": 9.7, "mean_absolute_difference_in_changes_between_members_as_percent_of_their_mean_size": 7.0}, "CCSD(T) against ωB97M-V": {"on_each_member's_sign": {"agree": 25, "disagree": 0}, "on_each_pair's_order": {"agree": 246, "disagree": 0, "too_close_to_tell": 54}, "mean_difference": 0.154, "mean_absolute_difference_as_percent_of_the_mean_size": 14.2, "mean_absolute_difference_in_changes_between_members_as_percent_of_their_mean_size": 6.1}}}, {"quantity": "the peak of the total cross section for ionisation by electrons, in Å²", "methods_and_checks": ["The binary-encounter-Bethe (BEB) model, on PySCF's Hartree–Fock orbitals with its threshold moved to DFT's ionisation energy, or on G₀W₀'s levels from ωB97X-D3(BJ). Both have core potentials beyond Ne. On 1 measured peak cross section of a transition metal's compound, BEB on Hartree–Fock's levels is off by 0.30 Å² (2.0%), but that is too few to judge."], "members": [{"member": "LaHCl2 (X = H)", "BEB on Hartree–Fock's levels": 12.2, "BEB on G₀W₀'s levels": 13.6}, {"member": "LaMeCl2 (X = Me)", "BEB on Hartree–Fock's levels": 14.9, "BEB on G₀W₀'s levels": 16.7}, {"member": "LaEtCl2 (X = Et)", "note": "LaEtCl2 has 1 further La–C contact at a bonding distance (2.87 Å) and 1 further La–H contact at a bonding distance (2.43 Å).", "BEB on Hartree–Fock's levels": 17.1, "BEB on G₀W₀'s levels": 19.2}, {"member": "La(tBu)Cl2 (X = tBu, tert-butyl)", "note": "La(tBu)Cl2 has 2 further La–C contacts at a bonding distance (2.92, 2.93 Å) and 2 further La–H contacts at a bonding distance (2.64 Å).", "BEB on Hartree–Fock's levels": 22.2, "BEB on G₀W₀'s levels": 25.1}, {"member": "La(vinyl)Cl2 (X = vinyl, vinyl)", "note": "La(vinyl)Cl2 has 1 further La–C contact at a bonding distance (2.80 Å) and 1 further La–H contact at a bonding distance (2.48 Å).", "BEB on Hartree–Fock's levels": 16.2, "BEB on G₀W₀'s levels": 18.0}, {"member": "LaPhCl2 (X = Ph)", "note": "LaPhCl2 has 1 further La–C contact at a bonding distance (2.85 Å) and 1 further La–H contact at a bonding distance (2.55 Å).", "BEB on Hartree–Fock's levels": 23.8, "BEB on G₀W₀'s levels": 26.8}, {"member": "La(SiH3)Cl2 (X = SiH3, silyl)", "BEB on Hartree–Fock's levels": 16.3, "BEB on G₀W₀'s levels": 18.2}, {"member": "La(SiMe3)Cl2 (X = SiMe3, trimethylsilyl)", "note": "La(SiMe3)Cl2 has 1 further La–C contact at a bonding distance (2.73 Å) and 2 further La–H contacts at a bonding distance (2.71 Å).", "BEB on Hartree–Fock's levels": 23.5, "BEB on G₀W₀'s levels": 26.5}, {"member": "LaFCl2 (X = F)", "BEB on Hartree–Fock's levels": 11.8, "BEB on G₀W₀'s levels": 13.4}, {"member": "LaCl3 (X = Cl)", "BEB on Hartree–Fock's levels": 14.4, "BEB on G₀W₀'s levels": 15.9}, {"member": "LaCl2Br (X = Br)", "BEB on Hartree–Fock's levels": 15.0, "BEB on G₀W₀'s levels": 16.8}, {"member": "LaCl2I (X = I)", "BEB on Hartree–Fock's levels": 16.3, "BEB on G₀W₀'s levels": 18.1}, {"member": "LaCl2(NCO) (X = NCO, isocyanato)", "BEB on Hartree–Fock's levels": 14.8, "BEB on G₀W₀'s levels": 16.9}, {"member": "LaCl2(NHMe) (X = NHMe, methylamido)", "BEB on Hartree–Fock's levels": 16.6, "BEB on G₀W₀'s levels": 18.7}, {"member": "LaCl2(NHtBu) (X = NHtBu, tert-butylamido)", "note": "LaCl2(NHtBu) has 1 further La–C contact at a bonding distance (3.23 Å).", "BEB on Hartree–Fock's levels": 23.9, "BEB on G₀W₀'s levels": 27.0}, {"member": "LaCl2(NMe2) (X = NMe2, dimethylamido)", "BEB on Hartree–Fock's levels": 19.1, "BEB on G₀W₀'s levels": 21.5}, {"member": "LaCl2(NEtMe) (X = NEtMe, ethylmethylamido)", "BEB on Hartree–Fock's levels": 21.6, "BEB on G₀W₀'s levels": 24.3}, {"member": "LaCl2(NEt2) (X = NEt2, diethylamido)", "BEB on Hartree–Fock's levels": 24.0, "BEB on G₀W₀'s levels": 27.1}, {"member": "LaCl2(NiPr2) (X = NiPr2, diisopropylamido)", "note": "LaCl2(NiPr2) has 2 further La–C contacts at a bonding distance (3.07 Å).", "BEB on Hartree–Fock's levels": 28.7, "BEB on G₀W₀'s levels": 32.6}, {"member": "LaCl2(OMe) (X = OMe, methoxo)", "BEB on Hartree–Fock's levels": 15.6, "BEB on G₀W₀'s levels": 17.6}, {"member": "LaCl2(OEt) (X = OEt, ethoxo)", "BEB on Hartree–Fock's levels": 18.0, "BEB on G₀W₀'s levels": 20.4}, {"member": "LaCl2(OiPr) (X = OiPr, isopropoxo)", "BEB on Hartree–Fock's levels": 20.5, "BEB on G₀W₀'s levels": 23.2}, {"member": "LaCl2(OtBu) (X = OtBu, tert-butoxo)", "BEB on Hartree–Fock's levels": 22.9, "BEB on G₀W₀'s levels": 26.0}, {"member": "LaCl2(OSiMe3) (X = OSiMe3, trimethylsiloxo)", "BEB on Hartree–Fock's levels": 24.3, "BEB on G₀W₀'s levels": 27.1}, {"member": "LaCl2(SH) (X = SH, sulfanyl)", "BEB on Hartree–Fock's levels": 15.2, "BEB on G₀W₀'s levels": 17.0}, {"member": "LaCl2(SMe) (X = SMe, methanethiolato)", "note": "LaCl2(SMe) has 1 further La–H contact at a bonding distance (2.73 Å).", "BEB on Hartree–Fock's levels": 17.8, "BEB on G₀W₀'s levels": 20.0}], "agreement": {"BEB on G₀W₀'s levels against BEB on Hartree–Fock's levels": {"on_each_member's_sign": {"agree": 26, "disagree": 0}, "on_each_pair's_order": {"agree": 321, "disagree": 2, "too_close_to_tell": 2}, "mean_difference": 2.35, "mean_absolute_difference_as_percent_of_the_mean_size": 12.5, "mean_absolute_difference_in_changes_between_members_as_percent_of_their_mean_size": 14.4}}}, {"quantity": "the mean static electronic polarisability, in Å³", "methods_and_checks": ["ωB97M-V without its VV10 term, in PySCF, with all electrons in x2c-TZVPPall and diffuse functions. The polarisability is the electronic part alone, from the dipole in small static fields. The check that follows covers only the members that are marked as within it. On 16 measured polarisabilities (of hydrides, halides, three metallocenes and OsO4), ωB97M-V is off by a mean of 0.31 Å³ (3.6%), which passes the limit of 6% that was set beforehand, as do its trends."], "members": [{"member": "LaHCl2 (X = H)", "ωB97M-V": 11.6}, {"member": "LaMeCl2 (X = Me)", "ωB97M-V": 13.2}, {"member": "LaEtCl2 (X = Et)", "note": "LaEtCl2 has 1 further La–C contact at a bonding distance (2.87 Å) and 1 further La–H contact at a bonding distance (2.43 Å).", "ωB97M-V": 15.0}, {"member": "La(tBu)Cl2 (X = tBu, tert-butyl)", "note": "La(tBu)Cl2 has 2 further La–C contacts at a bonding distance (2.92, 2.93 Å) and 2 further La–H contacts at a bonding distance (2.64 Å).", "ωB97M-V": 19.0}, {"member": "La(vinyl)Cl2 (X = vinyl, vinyl)", "note": "La(vinyl)Cl2 has 1 further La–C contact at a bonding distance (2.80 Å) and 1 further La–H contact at a bonding distance (2.48 Å).", "ωB97M-V": 14.5}, {"member": "LaPhCl2 (X = Ph)", "note": "LaPhCl2 has 1 further La–C contact at a bonding distance (2.85 Å) and 1 further La–H contact at a bonding distance (2.55 Å).", "ωB97M-V": 21.7}, {"member": "La(SiH3)Cl2 (X = SiH3, silyl)", "ωB97M-V": 17.0}, {"member": "La(SiMe3)Cl2 (X = SiMe3, trimethylsilyl)", "note": "La(SiMe3)Cl2 has 1 further La–C contact at a bonding distance (2.73 Å) and 2 further La–H contacts at a bonding distance (2.71 Å).", "ωB97M-V": 22.4}, {"member": "LaFCl2 (X = F)", "ωB97M-V": 10.3}, {"member": "LaCl3 (X = Cl)", "ωB97M-V": 12.9}, {"member": "LaCl2Br (X = Br)", "ωB97M-V": 14.1}, {"member": "LaCl2I (X = I)", "ωB97M-V": 16.4}, {"member": "LaCl2(NCO) (X = NCO, isocyanato)", "ωB97M-V": 14.1}, {"member": "LaCl2(NHMe) (X = NHMe, methylamido)", "ωB97M-V": 14.3}, {"member": "LaCl2(NHtBu) (X = NHtBu, tert-butylamido)", "note": "LaCl2(NHtBu) has 1 further La–C contact at a bonding distance (3.23 Å).", "ωB97M-V": 19.8}, {"member": "LaCl2(NMe2) (X = NMe2, dimethylamido)", "ωB97M-V": 16.3}, {"member": "LaCl2(NEtMe) (X = NEtMe, ethylmethylamido)", "ωB97M-V": 18.1}, {"member": "LaCl2(NEt2) (X = NEt2, diethylamido)", "ωB97M-V": 19.9}, {"member": "LaCl2(NiPr2) (X = NiPr2, diisopropylamido)", "note": "LaCl2(NiPr2) has 2 further La–C contacts at a bonding distance (3.07 Å).", "ωB97M-V": 23.2}, {"member": "LaCl2(OMe) (X = OMe, methoxo)", "ωB97M-V": 13.4}, {"member": "LaCl2(OEt) (X = OEt, ethoxo)", "ωB97M-V": 15.2}, {"member": "LaCl2(OiPr) (X = OiPr, isopropoxo)", "ωB97M-V": 17.2}, {"member": "LaCl2(OtBu) (X = OtBu, tert-butoxo)", "ωB97M-V": 19.0}, {"member": "LaCl2(OSiMe3) (X = OSiMe3, trimethylsiloxo)", "ωB97M-V": 20.4}, {"member": "LaCl2(SH) (X = SH, sulfanyl)", "ωB97M-V": 14.5}, {"member": "LaCl2(SMe) (X = SMe, methanethiolato)", "note": "LaCl2(SMe) has 1 further La–H contact at a bonding distance (2.73 Å).", "ωB97M-V": 16.2}]}]}